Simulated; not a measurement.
{"formula": "Nb6PdAu", "space_group": "Cmmm", "property": "Bader charges", "method": {"name": "r²SCAN, with Bader's analysis of the density", "program": "our DFT code", "known_error": "In our tests on over 100 crystals, our DFT code's and VASP's mean charges of an element differed by 0.01 e in the median, and by about 0.3 e at most, in perchlorates, where our DFT code's match a calculation with all the electrons."}, "notes": ["Sites are numbered by element in the order of the structure's list, and are given only where an element's atoms differ by 0.05 e or more.", "A Bader charge is not an oxidation state: in a salt it's usually smaller, and in an alloy it also counts how the atoms share the space.", "Our own script averages the atoms' charges, and gives any maximum of the density on a bond between two like atoms of a non-metal or metalloid to those atoms.", "Electrons between the atoms, as in an electride, count as an atom's unless the density has a maximum there.", "The values leave out spin–orbit coupling."], "structure": {"cell": {"a": 6.9, "b": 8.996, "c": 4.489}, "sites": [["Nb", "4e", 0.25, 0.25, 0], ["Nb", "4h", 0.242, 0, 0.5], ["Nb", "4j", 0, 0.2522, 0.5], ["Pd", "2a", 0, 0, 0], ["Au", "2b", 0.5, 0, 0]], "relaxed_in": "r²SCAN", "starting_structure": "a calculated one from the Alexandria database"}, "values": {"mean_charges_e": {"Nb": 0.48, "Pd": -1.3, "Au": -1.58}, "charges_of_unlike_sites_e": {"Nb1": 0.64, "Nb2": 0.64, "Nb3": 0.17}, "mean_basin_volumes_Å3": {"Nb": 16.3, "Pd": 19.6, "Au": 22.1}}, "ground_state": {"method": "r²SCAN", "program": "our DFT code", "energy_above_hull_meV_per_atom": 87, "magnetic_order": "none"}, "notes_on_the_results": {"notes": ["The remaining notes are on the crystal's structure and ground state.", "Another structure of this formula, one built by analogy with a form of Nb₆PtAu, in space group Pm-3, lies 68 meV per atom below the crystal."]}, "run_times": {"this_property": ["Our DFT code, r²SCAN single point with Bader charges (8 atoms, 648 k-points): 41 s on 4 vCPUs (Intel Xeon)."]}}